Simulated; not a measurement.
{"formula": "NaSn2(PO4)3", "space_group": "R-3", "property": "electronic permittivity and Born charges", "method": {"name": "HSE06 perturbation theory, with the ions held, on the structure from r²SCAN", "program": "dft", "known_error": "In our tests of HSE06 on 19 crystals without moments, the electronic permittivity was typically 2% from the measured one, and at worst 35% too low."}, "notes": ["The indices and the reflectance, at normal incidence, hold well below the gap and above the vibrations, and the polarisability is by Clausius and Mossotti's relation. A single permittivity is a mean over directions, and the single index and the reflectance follow from the mean electronic permittivity. The principal indices are listed lowest first, and the birefringence is their spread.", "Tensors have x along a and y in the plane of a and b, and a Born tensor is that of the atom at its site's listed position, with a row for each direction of the field. An element's sites are numbered in the structure's order.", "The structure's stability wasn't tested in HSE06.", "The values leave out spin–orbit coupling.", "The remaining notes are on the crystal's structure and ground state.", "The gap in r²SCAN is typically 20 to 30% too narrow, by our tests."], "values": {"electronic_permittivity": 2.59, "refractive_index": 1.61, "principal_refractive_indices": [1.606, 1.611, 1.611], "birefringence": 0.005, "reflectance_below_the_gap": 0.055, "electronic_polarisability_Å3_per_formula_unit": 19.7, "electronic_permittivity_tensor": [[2.6, 0, 0], [0, 2.6, 0], [0, 0, 2.58]], "born_charges_e": [{"site": "Na1", "mean": 1.18, "tensor": [[1.12, -0.05, 0], [0.05, 1.12, 0], [0, 0, 1.3]]}, {"site": "Na2", "mean": 1.18, "tensor": [[1.11, -0.01, 0], [0.01, 1.11, 0], [0, 0, 1.31]]}, {"site": "Sn1", "mean": 4.47, "tensor": [[4.46, -0.19, 0], [0.19, 4.46, 0], [0, 0, 4.49]]}, {"site": "Sn2", "mean": 4.41, "tensor": [[4.42, -0.22, 0], [0.22, 4.42, 0], [0, 0, 4.41]]}, {"site": "P", "mean": 3.76, "tensor": [[3.81, 0.17, 0.07], [-0.45, 3.85, -0.04], [0.48, 0.48, 3.62]]}, {"site": "O1", "mean": -1.77, "tensor": [[-1.3, 0.41, -0.54], [0.43, -1.82, 0.91], [-0.5, 0.72, -2.19]]}, {"site": "O2", "mean": -1.8, "tensor": [[-1.87, 0.93, -0.24], [0.95, -2.16, 0.38], [-0.4, 0.59, -1.38]]}, {"site": "O3", "mean": -1.75, "tensor": [[-1.44, 0.39, 0.56], [0.54, -1.71, -0.83], [0.56, -0.71, -2.1]]}, {"site": "O4", "mean": -1.79, "tensor": [[-1.46, 0.68, 0.19], [0.82, -2.57, -0.4], [0.39, -0.6, -1.36]]}]}, "structure": {"cell": {"a": 8.577, "c": 22.447}, "sites": [["Na", "3a", 0, 0, 0], ["Na", "3b", 0, 0, 0.5], ["Sn", "6c", 0, 0, 0.1451], ["Sn", "6c", 0, 0, 0.3531], ["P", "18f", 0.0011, 0.2928, 0.7498], ["O", "18f", 0.0037, 0.8032, 0.1925], ["O", "18f", 0.0131, 0.1872, 0.0862], ["O", "18f", 0.0488, 0.2179, 0.6953], ["O", "18f", 0.0569, 0.2049, 0.4113]], "relaxed_in": "r²SCAN", "starting_structure": "a calculated one from the Materials Project"}, "ground_state": {"method": "r²SCAN", "program": "dft", "energy_above_hull_meV_per_atom": 0, "magnetic_order": "none"}, "run_times": {"this_property": ["HSE06 single point (36 atoms, 9 k-points): 19 s on 16 vCPUs (AMD EPYC).", "HSE06 DFPT permittivity and Born charges with their ground state (36 atoms, 9 k-points, further k-points of its own for the field's response): 2.8 min on 32 vCPUs (Intel Xeon).", "Together these used 96 vCPU-minutes."]}}